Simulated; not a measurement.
{"formula": "Mg4MnTe4S", "space_group": "I-4", "property": "phonon spectrum", "method": {"name": "harmonic phonons by finite displacements in r²SCAN+rVV10", "program": "The DFT code for the forces and phonopy 4.13 for the dynamical matrices, with our own scripts for the force constants, their interpolation and the sums", "known_error": "In our tests of r²SCAN on magnetic insulators, mostly with a U, the highest optical frequency at Γ, without any longitudinal shift, was typically 1% from the measured one and at worst 35% (17 crystals), and the entropy, which lacks the spins' part, up to 22% too low (4). Those tests had phonopy's usual interpolation, and not this one, which hasn't been tested against measurement. It's least sure for the softest sound waves, which it can make too stiff or too soft, and so for the displacements, above all in layers, chains or molecules."}, "notes": ["The force constants are from frozen waves at 4 distinct wavevectors, on a superlattice that is at least 12 Å across.", "The LO–TO splitting is from Born charges and ε∞ found by perturbation theory with PBEsol+U, on the crystal as relaxed in PBEsol+U, with a U of 3.9 eV on Mn, so the longitudinal modes and the highest frequency are less sure than the rest.", "The optical frequencies at Γ are without the shift of the longitudinal modes.", "The sums over the modes are given whether or not the crystal survives to each temperature, and leave out anharmonicity, thermal expansion and the spins' part.", "An instability between the calculated wavevectors could be missed, as could a weak one to a uniform strain.", "The Debye temperature is that of a Debye spectrum with the same mean frequency, and can lie far from the usual one, which rests on the sound waves.", "Wavevectors q are in the reciprocal axes of the conventional cell. After ≡ comes the shortest equivalent one.", "The values leave out spin–orbit coupling.", "The remaining notes are on the crystal's structure and ground state.", "Without a U, the gap in r²SCAN+rVV10 of a compound with moments on an open d shell can be several times too narrow.", "With spin–orbit coupling a gap in r²SCAN+rVV10 is usually too narrow, so it needn't be nearer the real one than the gap without.", "r²SCAN+rVV10 can choose the wrong magnetic order, or give one to a crystal that really has none."], "values": {"has_imaginary_modes": false, "highest_frequency_cm-1": 344, "optical_frequencies_at_gamma_cm-1": [62, 64, 64, 64, 77, 85, 85, 86, 119, 158, 164, 164, 189, 193, 193, 227, 238, 238, 241, 244, 250, 250, 256, 302, 313, 317, 317], "highest_longitudinal_frequency_at_gamma_cm-1": 342, "frequencies_at_zone_boundary_cm-1": {"q = (1/2, 1/2, 0)": [36, 41, 47, 48, 57, 59, 62, 68, 79, 89, 91, 108, 151, 160, 171, 190, 192, 195, 227, 234, 236, 242, 247, 259, 262, 268, 311, 312, 315, 344], "q = (1/2, 0, 1/2)": [39, 41, 44, 50, 54, 59, 62, 65, 80, 85, 101, 115, 150, 162, 168, 191, 193, 194, 234, 236, 238, 239, 246, 253, 258, 273, 308, 315, 318, 328], "q = (0, 0, 1) ≡ (1, 0, 0)": [48, 50, 50, 54, 55, 57, 57, 72, 72, 75, 102, 110, 150, 150, 165, 190, 194, 194, 228, 235, 235, 238, 250, 250, 276, 276, 311, 317, 328, 328]}, "dispersion_cm-1": {"(ζ, 0, 0)": {"ζ = 0": [0, 0, 0, 62, 64, 64, 64, 77, 85, 85, 86, 119, 158, 164, 164, 189, 193, 197, 227, 238, 241, 244, 248, 250, 256, 259, 302, 313, 317, 342], "ζ = 1/2*": [31, 35, 48, 55, 57, 59, 64, 71, 76, 85, 86, 115, 156, 161, 163, 190, 193, 195, 227, 236, 238, 240, 250, 253, 265, 267, 310, 311, 323, 336], "ζ = 1": [48, 50, 50, 54, 55, 57, 57, 72, 72, 75, 102, 110, 150, 150, 165, 190, 194, 194, 228, 235, 235, 238, 250, 250, 276, 276, 311, 317, 328, 328]}, "(ζ, ζ, 0)": {"ζ = 0": [0, 0, 0, 62, 64, 64, 64, 77, 85, 85, 86, 119, 158, 164, 164, 189, 193, 197, 227, 238, 241, 244, 248, 250, 256, 259, 302, 313, 317, 342], "ζ = 1/4*": [20, 28, 44, 54, 57, 60, 63, 73, 80, 84, 91, 116, 156, 160, 168, 190, 192, 196, 227, 236, 238, 242, 248, 256, 260, 262, 307, 312, 316, 343], "ζ = 1/2": [36, 41, 47, 48, 57, 59, 62, 68, 79, 89, 91, 108, 151, 160, 171, 190, 192, 195, 227, 234, 236, 242, 247, 259, 262, 268, 311, 312, 315, 344]}, "(0, 0, ζ)": {"ζ = 0": [0, 0, 0, 62, 64, 64, 64, 77, 85, 85, 86, 119, 158, 164, 164, 193, 193, 193, 227, 238, 238, 244, 249, 250, 250, 267, 302, 317, 317, 338], "ζ = 1/2*": [45, 45, 46, 51, 51, 57, 66, 69, 75, 75, 97, 116, 159, 163, 163, 191, 194, 194, 234, 234, 238, 239, 248, 254, 254, 272, 308, 318, 318, 327], "ζ = 1": [48, 50, 50, 54, 55, 57, 57, 72, 72, 75, 102, 110, 150, 150, 165, 190, 194, 194, 228, 235, 235, 238, 250, 250, 276, 276, 311, 317, 328, 328]}}, "density_of_states": {"bin_width_cm-1": 20, "percent_of_modes": [0, 4, 15, 12, 5, 4, 0, 5, 5, 10, 0, 11, 10, 5, 0, 9, 4, 0]}, "mean_frequency_cm-1": 170, "mean_frequency_by_element_cm-1": {"Mg": 232, "Mn": 158, "Te": 96, "S": 227}, "debye_temperature_of_the_mean_frequency_K": 326, "widest_gap_cm-1": 31, "branch_groups": [{"branches": 12, "range_cm-1": [0, 119], "kinetic_energy_percent": {"Te": 78, "Mg": 12}}, {"branches": 3, "range_cm-1": [150, 171], "kinetic_energy_percent": {"S": 39, "Mg": 32, "Te": 27}}, {"branches": 3, "range_cm-1": [189, 197], "kinetic_energy_percent": {"Mn": 69, "Te": 28}}, {"branches": 8, "range_cm-1": [227, 277], "kinetic_energy_percent": {"Mg": 87, "Te": 11}}, {"branches": 4, "range_cm-1": [302, 344], "kinetic_energy_percent": {"Mg": 64, "S": 35}}], "zero_point_energy_meV_per_atom": 31.6, "vibrational_free_energy_meV_per_atom": {"50 K": 30, "100 K": 25, "200 K": 3, "298 K": -29, "600 K": -171, "1000 K": -419}, "vibrational_entropy_J_per_K_mol_atoms": {"50 K": 6.0, "100 K": 14.2, "200 K": 27.2, "298 K": 36.2, "600 K": 53.0, "1000 K": 65.6}, "isochoric_heat_capacity_J_per_K_mol_atoms": {"50 K": 8.6, "100 K": 15.5, "200 K": 21.5, "298 K": 23.2, "600 K": 24.5, "1000 K": 24.8}, "isochoric_specific_heat_at_298_K_J_per_g_K": 0.335, "mean_on_site_force_constant_N_per_m": {"Mg": 86, "Mn": 94, "Te": 98, "S": 114}, "rms_displacement_along_one_axis_at_298_K_Å": {"Mg": 0.135, "Mn": 0.138, "Te": 0.127, "S": 0.118}, "rms_displacement_along_one_axis_at_0_K_Å": {"Mg": 0.063, "Mn": 0.053, "Te": 0.044, "S": 0.056}, "rms_displacement_by_axis_at_298_K_Å": {"Mg": {"c": 0.135, "perpendicular to c": 0.135}, "Mn": {"c": 0.14, "perpendicular to c": 0.136}, "Te": {"c": 0.127, "perpendicular to c": 0.127}, "S": {"c": 0.119, "perpendicular to c": 0.117}}}, "structure": {"cell": {"a": 9.867, "c": 6.258}, "sites": [["Mg", "8g", 0.0913, 0.3147, 0.4736], ["Mn", "2a", 0, 0, 0], ["Te", "8g", 0.0997, 0.7963, 0.7529], ["S", "2c", 0, 0.5, 0.25]], "relaxed_in": "r²SCAN+rVV10", "starting_structure": "a calculated one, made by putting other elements into a structure from the Materials Project or the Crystallography Open Database and relaxing it with the learned potential PET-OMat"}, "ground_state": {"method": "r²SCAN+rVV10", "program": "dft", "energy_above_hull_meV_per_atom": 36, "magnetic_order": "antiferromagnetic"}, "notes_on_the_results": {"notes": ["For the interpolation, each force constant, apart from the dipoles' part, which is summed by Ewald's method, is shared among its pair's periodic images, with weights that fall as the seventh power of their distance, and the shares are then adjusted to meet Born and Huang's conditions of rotational invariance and zero stress. That leaves the modes at the superlattice's own wavevectors as they were calculated.", "The zone's boundary is listed only where a wave doubles the cell. The softest mode there has 78% of its kinetic energy on Te and 13% on Mn, and moves the atoms mostly perpendicular to c.", "The forces are those of its calculated antiferromagnetic order at 0 K.", "The dispersion's lines are in the reciprocal axes of the conventional cell, and run from Γ up to the wave that doubles the primitive cell. A point with * is interpolated, which is least sure for the lowest branches, and can make a real mode imaginary, or an imaginary one real. At ζ = 0 the longitudinal modes have their shift for that direction."]}, "run_times": {"this_property": ["r²SCAN+rVV10 single point, 71 runs (spin-polarised): from 13 s (20 atoms, 32 k-points) to 51 s (40 atoms, 16 k-points) on 16 vCPUs (AMD EPYC), summing to 38 min.", "PBEsol+U single point, 2 runs (20 atoms, spin-polarised): 16 s (16 k-points) and 36 s (72 k-points) on 4 vCPUs (Intel Xeon).", "PBEsol+U relaxation (20 atoms, 16 k-points, spin-polarised, 4 steps): 36 s on 4 vCPUs (Intel Xeon 6975P-C).", "PBEsol+U single point with band energies, 2 runs (20 atoms, 72 k-points, spin-polarised): 61 s (bands at 3 k-points) and 75 s (bands at 38 k-points) on 4 vCPUs (Intel Xeon 6975P-C).", "PBEsol+U DFPT permittivity and Born charges with their ground state (20 atoms, 24 k-points, further k-points of its own for the field's response, spin-polarised): 53 s on 16 vCPUs (AMD EPYC).", "phonopy, phonon spectrum and thermal properties from given force constants (10 atoms): 3 s on 4 vCPUs (AMD EPYC).", "phonopy, phonon spectrum and thermal properties from given force constants (10 atoms): 17 s on 1 vCPU (Intel Xeon).", "phonopy, phonon density of states from given force constants (10 atoms): 7 s on 1 vCPU (Intel Xeon).", "phonopy, phonon dispersion from given force constants (10 atoms): 1 s on 1 vCPU (Intel Xeon).", "Together these used 11 vCPU-hours."]}}